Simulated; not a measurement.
{"formula": "NiPdTe2", "space_group": "P-1", "property": "orbital make-up of the electronic states", "method": {"name": "r²SCAN, with Löwdin's projections of the states", "program": "our DFT code", "known_error": "In our tests on 61 crystals, our DFT code and VASP agreed within 0.05 eV on a centre and 1 point on a share nine times in ten, but another choice of orbitals often changes a share by 10 to 60% of itself, and typically moves a centre by 0.1 eV, or by 0.3 for an early metal's d and 0.7 for a metal's p."}, "notes": ["Our DFT code projects the states on free atoms' orbitals, made orthogonal by Löwdin's method, and our own script averages over energy, so counts and shares are approximate.", "A shell's centre is the mean energy of the middle 80% of its filled states, over all its element's atoms, and its marks are the means around their 10% and 90% points. Its count includes its share of the bonds, so a formally empty shell has one too.", "Energies are from the Fermi level, and states are counted down to −12 eV, or −17 for Te 5s and Te 5p. A shell may have gaps between its marks, so its centre is a mean and needn't be a level. Weight in a distant band can pull a mark far out, and the centre too.", "Densities of states are of both spins, and are converged to about 5%, except beside narrow peaks and in dips. Those at the Fermi level are averaged over about 0.1 eV, so beside a steep edge they take in its tail.", "The rest of the states lies in shells that aren't named, such as most elements' outer s, or in no orbital, as between the atoms. Most metals' empty p shells aren't projected on, so their neighbours' counts and shares take in part of that weight.", "These states are calculated without spin–orbit coupling, which would split Te 5p."], "structure": {"cell": {"a": 4.145, "b": 6.368, "c": 6.88, "alpha": 87.07, "beta": 93.07, "gamma": 78.75}, "sites": [["Ni", "2i", 0.193, 0.5878, 0.9367], ["Pd", "1a", 0, 0, 0], ["Pd", "1h", 0.5, 0.5, 0.5], ["Te", "2i", 0.0502, 0.3057, 0.7104], ["Te", "2i", 0.3986, 0.2301, 0.2013]], "relaxed_in": "r²SCAN", "starting_structure": "a calculated one from the Alexandria database"}, "values": {"filled_shells": {"Ni 3d": {"electrons_per_atom": 8.9, "centre_eV": -1.98, "lower_mark_eV": -3.8, "upper_mark_eV": -0.8}, "Pd 4d": {"electrons_per_atom": 9.3, "centre_eV": -3.14, "lower_mark_eV": -5.0, "upper_mark_eV": -1.5}, "Te 5s": {"electrons_per_atom": 1.8, "centre_eV": -11.97, "lower_mark_eV": -13.2, "upper_mark_eV": -6.8}, "Te 5p": {"electrons_per_atom": 4.2, "centre_eV": -3.85, "lower_mark_eV": -6.1, "upper_mark_eV": -0.9}}, "states_at_the_fermi_level_per_eV_per_atom": 0.47, "mean_states_per_eV_per_atom_in_ranges_from_the_fermi_level": {"−1.5 to 0 eV": 1.03, "−0.3 to 0 eV": 0.46, "0 to 0.3 eV": 0.5, "0 to 1.5 eV": 0.57}, "shares_at_the_fermi_level_percent": {"Te 5p": 47, "Ni 3d": 28, "Pd 4d": 16, "Te 5s": 3, "the rest": 6}, "states_at_the_fermi_level_per_eV_per_atom_of_its_element": {"Ni 3d": 0.52, "Pd 4d": 0.3, "Te 5s": 0.027, "Te 5p": 0.45}}, "ground_state": {"method": "r²SCAN", "program": "our DFT code", "energy_above_hull_meV_per_atom": 105, "magnetic_order": "none"}, "notes_on_the_results": {"notes": ["Within 1.5 eV of the Fermi level the density of states, per eV and atom and averaged over about 0.1 eV, is highest (2.01) at −1.30 eV. Within 1.5 eV of the Fermi level it is lowest (0.45) at −0.15 eV."]}, "run_times": {"this_property": ["Our DFT code, r²SCAN single point with density of states (8 atoms, 270 k-points, 1,760-point k-mesh for the density of states): 44 s on 16 vCPUs (AMD EPYC)."]}}